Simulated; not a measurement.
{"formula": "Gd4O4(BO3)Cl", "space_group": "P2_1/c", "property": "altermagnetism and spin splitting", "method": {"name": "r²SCAN", "program": "dft", "known_error": "Its classing of a given order agreed with a second analysis for all 137 antiferromagnets in our tests, so it is as sure as the calculated order and structure."}, "notes": ["These values belong to the calculated collinear order, which may well not be the real one, and another order would have others.", "The remaining notes are on the crystal's structure and ground state.", "The gap in r²SCAN is typically 20 to 30% too narrow, by our tests.", "r²SCAN can choose the wrong magnetic order, or give one to a crystal that really has none."], "structure": {"cell": {"a": 8.747, "b": 8.135, "c": 12.479, "beta": 121.14}, "sites": [["Gd", "4e", 0.0745, 0.1376, 0.4212], ["Gd", "4e", 0.0807, 0.6176, 0.4122], ["Gd", "4e", 0.3002, 0.1262, 0.7811], ["Gd", "4e", 0.3187, 0.6143, 0.7807], ["B", "4e", 0.3679, 0.1302, 0.0867], ["O", "4e", 0.0403, 0.1224, 0.5969], ["O", "4e", 0.0694, 0.6225, 0.5922], ["O", "4e", 0.1769, 0.1169, 0.2811], ["O", "4e", 0.1924, 0.6369, 0.2757], ["O", "4e", 0.2785, 0.1144, 0.9585], ["O", "4e", 0.3847, 0.2155, 0.6359], ["O", "4e", 0.4283, 0.5059, 0.6615], ["Cl", "4e", 0.3836, 0.6441, 0.0348]], "relaxed_in": "r²SCAN", "starting_structure": "a calculated one from the Materials Project"}, "values": {"is_altermagnet": false, "largest_spin_moment_within_a_sphere_μB": 6.86, "best_other_order_less_best_altermagnet_meV_per_magnetic_atom": -0.7}, "ground_state": {"method": "r²SCAN", "program": "dft", "energy_above_hull_meV_per_atom": 0, "magnetic_order": "antiferromagnetic"}, "notes_on_the_results": {"notes": ["In the calculated order, spins are opposed in all of the Gd2–Gd4 pairs at 3.59 Å and in all of the Gd2–Gd3 pairs at 3.60 Å. An element's sites are numbered as they come in the structure. The real crystal's pattern can be another.", "It isn't an altermagnet, since an inversion takes one spin's atoms to the other's, which makes the two spins' bands the same at every k-point. Of the orders that were searched, the best altermagnet lies 0.7 meV per Gd higher. That compares the best order of each sort on the structure and k-points of the search's rougher runs, and so leaves out what each gains by relaxing."]}}